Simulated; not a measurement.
{"formula": "TiSn3O8", "space_group": "Immm", "property": "point defect", "of": {"defect": "Ti on Sn's site", "site": ["Sn", "2b", 0, 0.5, 0.5]}, "method": {"name": "HSE06 supercell at one k-point, with the atoms relaxed from where r²SCAN left them after a search in PBEsol, and corrected for its size, with r²SCAN's changes of energy in a larger supercell of 252 atoms", "program": "VASP 6.6.1, with our DFT code for the band gap and the permittivities, and pydefect 0.10.1 for the correction", "known_error": "This sort of defect wasn't checked systematically, but donors' levels deeper than 0.1 eV were 0.3 eV from measured ones on average, and anion vacancies' 0.5 eV; those tests had no larger supercell and no relaxation in the hybrid."}, "notes": ["In such a compound of Ti, HSE06's gap may be too wide as well as too narrow, and the levels' depths err with it.", "The remaining notes are on the crystal's structure and ground state.", "The gap in r²SCAN is typically 20 to 30% too narrow, by our tests."], "caution": "Some of these results are doubtful; see the notes after them.", "values": {"host_band_gap_eV": 3.78, "stable_charges": null, "transition_levels": [{"charges": "+2/+1", "above_valence_band_eV": null, "below_conduction_band_eV": null}, {"charges": "+1/0", "above_valence_band_eV": null, "below_conduction_band_eV": null}]}, "structure": {"cell": {"a": 6.291, "b": 6.669, "c": 6.681}, "sites": [["Ti", "2a", 0, 0, 0], ["Sn", "2b", 0, 0.5, 0.5], ["Sn", "4f", 0.2492, 0.5, 0], ["O", "4g", 0, 0.2997, 0], ["O", "4h", 0, 0.1964, 0.5], ["O", "8m", 0.2392, 0, 0.1906]], "relaxed_in": "r²SCAN", "starting_structure": "an ordered model of a disordered alloy, made by putting other elements into a structure from the Materials Project or the Crystallography Open Database and relaxing it with the learned potential PET-OMat"}, "ground_state": {"method": "r²SCAN", "program": "our DFT code", "energy_above_hull_meV_per_atom": 28, "magnetic_order": "none"}, "notes_on_the_results": {"notes": ["Charges from +2 to −2 were calculated, in a supercell of 96 atoms whose images lie 11.3 Å apart. There, at one mean-value k-point, away from Γ, VASP relaxed 43 defect structures with PBEsol, and then, with r²SCAN, the best at each charge that the defect held. A relaxation stops, often at its first step in the second functional, once it is predicted to gain under 4 meV more in the first or 8 meV in the second, and that gain is counted. One that runs out of steps may have up to 50 meV left. The size correction (after Kumagai and Oba) uses a static permittivity of 19 to 23 by axis. Each of two sites of Sn had its own search through the charges. The numbers here are for the site Sn1, on which the defect costs least in r²SCAN, to within 0.1 eV, in mid-gap.", "VASP then relaxed the perfect cell and three of the defect's structures in HSE06, on the same lattice. The perfect cell's atoms moved by up to 0.01 Å, which gained 0.01 eV, and the defect's structures were given the same moves beforehand. The valence-band top is the perfect cell's highest level, moved by r²SCAN's step from its k-point to the true top. The gap of 3.78 eV is HSE06's by our DFT code on r²SCAN's structure, plus the 0.02 eV by which relaxing widened it at the cell's k-point. These values leave out spin–orbit coupling, which hardly changes the ground state's gap.", "The study in r²SCAN has these doubts. A hole traps itself beside it by 0.27 eV, and in the perfect crystal by 0.26 eV, so the defect hardly binds it, and the energy and levels at a charge of +1 aren't counted. The hybrid started only from its structures, so a level beside a charge of +1 isn't settled here either.", "With r²SCAN, VASP also relaxed the states that are stable or nearly so in a larger supercell, of 252 atoms whose images lie 14.8 Å apart, and corrected them likewise. That changed their energies by −0.04 eV at +2, 0.00 eV at +1 and −0.03 eV at 0. HSE06 wasn't run in that cell, and its energies at those charges are given the same changes.", "As the Fermi level rises through the gap, the defect's charge seems to go from +2 to +1, then 0. (+2/+1) isn't settled, and came out 0.16 eV above the valence-band top and 3.62 eV below the conduction-band bottom. (+1/0) isn't settled, and came out 0.28 eV above the valence-band top and 3.50 eV below the conduction-band bottom. No negative state was found to be stable in the gap.", "Counting from the valence-band top, the study from r²SCAN's energies, in HSE06's gap of 3.76 eV on r²SCAN's structure, has (+1/0) at 0.27 eV. That study's energy at a charge of +1 isn't plain r²SCAN's, whose self-interaction tends to spread a carrier. The trapped hole's energy is taken from its orbital, as calculated in the same structure without that carrier. Not all of that study's levels are settled.", "At a charge of 0, it has 6 O at 1.96 to 2.01 Å, where Sn had 6 O at 2.03 to 2.07 Å. At a charge of +1, with one unpaired electron and 78% of the atoms' spin on one O, it has 6 O at 1.85 to 2.20 Å, where Sn had 6 O at 2.03 to 2.07 Å. At a charge of +2, it has 6 O at 1.82 to 2.13 Å, where Sn had 6 O at 2.03 to 2.07 Å, and lies 0.3 Å off the site, and one O atom has moved 1.0 Å off its site.", "The defect's own relaxation in HSE06 gained 0.04 eV at +2, 0.04 eV at +1 and 0.00 eV at 0.", "The following capture's numbers are only for information, and aren't settled, since its level isn't. At a charge of +1 the defect can capture an electron from the conduction-band bottom, which frees 3.50 eV. The atoms then move, by 2.6 amu^½ Å in mass-weighted distance, and give 1.38 eV to phonons, so the emission peaks at 2.11 eV. Of that relaxation, 0.31 eV is the correction for the cell's size, mostly for the ions' polarisation beyond it. The motion and its forces are only those within the cell. By the forces that set off that motion, the phonons' mean energy is 54 meV, and so the Huang–Rhys factor is 26. That makes the band 0.64 eV wide at half its height in the cold, and 0.73 eV at 300 K. The two states' parabolas cross 0.81 eV up, which is the classical barrier to capture without light. Any error in HSE06's gap passes into these energies.", "Where Ti has a partly filled d or f shell, its levels are less sure, since its starting structures and spins are r²SCAN's, and a hybrid too can misplace such a shell. That near the valence-band top, and at so high a charge, (+2/+1) may not lie in the gap at all, given the error of the correction for the cell's size.", "The levels on the other site are only for information, and are from r²SCAN's energies in the first supercell, counted from HSE06's valence-band top. On Sn2 it costs 0.27 eV more in mid-gap, and has (+2/+1) unsettled at 0.28 eV; (+1/0) at 0.42 eV.", "An electron that might trap itself beside it wasn't sought. This Ti has no valence electron left to give once the defect's charge is 0, so at +2 the further holes are on the host's atoms, some of which may have formed a new bond. Only the nearest neighbours are listed, so longer bonds may be left out. An element's sites are numbered in the order in which the structure lists them."]}, "run_times": {"this_property": ["Our DFT code, r²SCAN single point (12 atoms, 4×4×4 k-mesh): 6 s on 4 vCPUs (Intel Xeon Platinum 8375C).", "Our DFT code, HSE06 single point with band energies (12 atoms, 4×4×4 k-mesh, bands at 1 k-point): 25 s on 16 vCPUs (Intel Xeon).", "Our DFT code, r²SCAN single point with band energies (12 atoms, 5×5×5 k-mesh, bands at 4 k-points): 8 s on 4 vCPUs (Intel Xeon 6975P-C).", "Our DFT code, r²SCAN DFPT Γ-point phonons, permittivity and Born charges with their ground state (12 atoms, 108 k-points, further k-points of its own for the field's response): 29 s on 16 vCPUs (Intel Xeon).", "pydefect, finite-size charge corrections, 55 runs: 2 to 5 s each on 4 vCPUs, summing to 2.1 min.", "Its runs, timed or not, include those on the perfect crystal, and the semilocal search for the defect's structures."]}}